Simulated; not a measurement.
{"formula": "Tl3PS4", "space_group": "Pnma", "property": "relaxed structure and ground state", "method": {"name": "r²SCAN+D4", "program": "dft", "in_general": "The crystal is relaxed with density functional theory in a plane-wave PAW code, using r²SCAN+D4, with spin. That is r²SCAN, a meta-GGA functional, with the D4 correction for dispersion forces. DFT starts from a learned potential's guess (PET-MAD or PET-OMat) where that lies near the starting structure, and from the starting structure too where the guess goes far. A few collinear magnetic orders are tried wherever a moment survives, and the relaxation keeps the starting symmetry unless such an order lowers it. All this is at 0 K, for perfectly ordered crystals, without zero-point energy, spin–orbit coupling or a Hubbard U. D4 adds an attraction between pairs of atoms, whose strength goes by their elements, their numbers of neighbours and their estimated charges, and a term for triples. For many elements the pairs' strength can change abruptly with the number of neighbours, which put steps of up to 40 meV per atom in the energies of their measured crystals as we scaled the cells. Such steps turned up with Be, Na, Mg, K, Ca, Cr, Mn, Fe, Co, Ni, Rb, Sr, Tc, Ru, Pd, In, Sn, Cs, Ba, Eu, Re, Os, Tl and Pb, though seldom with some of them. Smaller ones, of up to about 7 meV per atom, also turned up with some of the other elements, most often Mo and W.", "caveats": ["Spin–orbit coupling, which is left out, may narrow this gap. In our tests on 202 insulators with thallium, pooled over methods from PBE and r²SCAN to hybrids and G₀W₀, it took 0.15 eV off the gap in the median, and up to 1.0."]}, "notes": ["The dispersion term of r²SCAN+D4 can change abruptly with an atom's number of neighbours. As we scaled measured crystals' cells, this put steps of up to 13 meV per atom in the energies of some with Tl. We didn't check this crystal or its elements' references for such a step. One could make its cell and energy wrong."], "structure": {"cell": {"a": 8.833, "b": 10.912, "c": 9.076}, "sites": [["Tl", "4c", 0.1196, 0.25, 0.1083], ["Tl", "8d", 0.0579, 0.5502, 0.3033], ["P", "4c", 0.2246, 0.25, 0.5266], ["S", "4c", 0.0119, 0.25, 0.4375], ["S", "4c", 0.2009, 0.25, 0.7536], ["S", "8d", 0.1595, 0.596, 0.966]], "relaxed_in": "r²SCAN+D4", "starting_structure": "a measured one from the Crystallography Open Database", "before_relaxation": {"space_group": "Pnma", "cell": {"a": 8.733, "b": 10.849, "c": 8.959}, "sites": [["Tl", "4c", 0.1219, 0.25, 0.1115], ["Tl", "8d", 0.0551, 0.5488, 0.3029], ["P", "4c", 0.224, 0.25, 0.527], ["S", "4c", 0.011, 0.25, 0.438], ["S", "4c", 0.202, 0.25, 0.755], ["S", "8d", 0.16, 0.5964, 0.965]]}}, "values": {"volume_Å3_per_atom": 27.34, "density_g_per_cm3": 5.86, "formation_energy_eV_per_atom": -0.535, "band_gap_eV": 2.33, "least_direct_gap_eV": 2.33, "magnetic_order": "none"}, "measured": ["Measured at an unlisted temperature: a = 8.733 Å, b = 10.849 Å and c = 8.959 Å (Bulletin de la Societe Chimique de France, page 429, 1981; COD 1530880). The relaxed volume is 3.1% larger. In the measured cell, the relaxed fractional coordinates put every atom within 0.04 Å of its measured place."], "notes_on_the_results": {"notes": ["Relaxed Tl₃PS₄: space group Pnma, 32 atoms in the primitive cell, 27.34 Å³ per atom, 5.86 g/cm³", "Neighbours: Tl1 has 5 S at 3.06 to 3.49 Å and 2 Tl at 3.76 Å [2 more S at 4.01 Å]. Tl2 has 7 S at 3.08 to 3.52 Å and 2 Tl at 3.76 and 3.87 Å [1 more S at 4.13 Å]. P has 4 S (2 at 2.04, 1 at 2.05 and 1 at 2.07 Å). S1 has 1 P at 2.05 Å and 6 Tl at 3.14 to 3.52 Å. S2 has 1 P at 2.07 Å and 5 Tl (2 at 3.08, 2 at 3.20 and 1 at 3.30 Å). S3 has 1 P at 2.04 Å and 4 Tl at 3.06 to 3.49 Å. The shortest Tl–P distance is 3.66 Å.", "Formation energy: −0.535 eV per atom, from hcp Tl (space group P6_3/mmc), black P (space group Cmce; measured enthalpies usually start from red P or else from white P, which lies higher) and orthorhombic S₈ (space group Fddd).", "Magnetism: no moments survive from a start with parallel spins.", "Band gap (r²SCAN+D4): 2.33 eV, direct, at Γ. The conduction bands are as low at a point near k = (0, 0.24, 0), to within 0.01 eV. Spin–orbit coupling, which is left out, may narrow this gap. In our tests on 202 insulators with thallium, pooled over methods from PBE and r²SCAN to hybrids and G₀W₀, it took 0.15 eV off the gap in the median, and up to 1.0. Here k is in the reciprocal axes of the conventional cell."]}, "run_times": {"this_calculation": ["The learned potential PET-MAD, first guess at the structure, which DFT may not use (32 atoms): 10 s on 4 vCPUs (Intel Xeon).", "r²SCAN+D4 single point (32 atoms, 3×3×3 k-mesh, spin-polarised): 13 s on 16 vCPUs (AMD EPYC).", "r²SCAN+D4 relaxation, 2 runs (32 atoms): 18 s (3×3×3 k-mesh, 8 steps) and 18 s (54 k-points, 2 steps) on 16 vCPUs (AMD EPYC).", "r²SCAN+D4 single point with band energies, 3 runs (32 atoms, 3×3×3 k-mesh): from 15 s (bands at 4 k-points) to 39 s (bands at 47 k-points) on 16 vCPUs (Intel Xeon), summing to 76 s.", "Together these used 34 vCPU-minutes."]}}